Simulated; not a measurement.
{"formula": "Gd2Ge2O7", "space_group": "Fd-3m", "property": "infrared spectrum", "method": {"name": "r²SCAN, from the harmonic vibrations at Γ and the Born charges, with those charges from Berry phases, and with the electronic permittivity in HSE06", "program": "dft", "known_error": "In our tests of r²SCAN on 200 measured infrared and Raman lines of 41 crystals, half of the frequencies were within 1.6% and nine in ten within 7%, soft ones worst, but no intensity was compared with a measurement; none of those tests was on a magnet."}, "notes": ["In our tests HSE06's electronic permittivity was 5% below the measured one in MnO, and 7 to 25% below PBEsol+U's in four oxides.", "By symmetry, the optical modes are A1g + Eg + 4T2g, seen in Raman spectra alone; 7T1u, seen in infrared spectra alone; and 3A2u + 3Eu + 2T1g + 4T2u, seen in neither.", "Only a few kinds of bond are examined in naming a mode's motion, so it may also stretch others.", "The magnetic order has less symmetry than the atoms, and the modes are averaged over its domains, so any splitting that it causes is left out.", "The lines are at their harmonic, transverse frequencies. Stability away from Γ wasn't calculated. Intensities are areas, averaged over directions and for a mole of the formula as it's written. A relative one has the largest as 100, and is null where symmetry forbids the line. Only the main shares of the kinetic energy are given.", "The remaining notes are on the crystal's structure and ground state.", "The gap in r²SCAN is typically 20 to 30% too narrow, by our tests.", "r²SCAN can choose the wrong magnetic order, or give one to a crystal that really has none."], "caution": "The crystal's structure or ground state is in some doubt; see the notes after the results.", "values": {"infrared_active_lines": 7, "strongest_line_cm-1": 378, "its_intensity_km_per_mol": 5938, "total_intensity_km_per_mol": 9368, "highest_polar_longitudinal_frequency_cm-1": 688, "lines": [{"frequency_cm-1": 59, "symmetry": "T2u", "relative_intensity": null, "raman_active": false, "kinetic_energy": "Gd 99%"}, {"frequency_cm-1": 103, "symmetry": "Eu", "relative_intensity": null, "raman_active": false, "kinetic_energy": "Gd 88%"}, {"frequency_cm-1": 127, "symmetry": "T1u", "relative_intensity": 6, "raman_active": false, "kinetic_energy": "Ge 48%, Gd 38%"}, {"frequency_cm-1": 144, "symmetry": "T1u", "relative_intensity": 3, "raman_active": false, "kinetic_energy": "Gd 88%"}, {"frequency_cm-1": 201, "symmetry": "T2u", "relative_intensity": null, "raman_active": false, "kinetic_energy": "Ge 89%"}, {"frequency_cm-1": 262, "symmetry": "T1u", "relative_intensity": 30, "raman_active": false, "kinetic_energy": "Ge 56%, O 39%"}, {"frequency_cm-1": 269, "symmetry": "Eu", "relative_intensity": null, "raman_active": false, "kinetic_energy": "O 45%, Ge 45%"}, {"frequency_cm-1": 284, "symmetry": "A2u", "relative_intensity": null, "raman_active": false, "kinetic_energy": "Gd 69%, Ge 27%"}, {"frequency_cm-1": 286, "symmetry": "T1g", "relative_intensity": null, "raman_active": false, "kinetic_energy": "O 100%"}, {"frequency_cm-1": 314, "symmetry": "A2u", "relative_intensity": null, "raman_active": false, "kinetic_energy": "Ge 65%, Gd 31%"}, {"frequency_cm-1": 317, "symmetry": "T2u", "relative_intensity": null, "raman_active": false, "kinetic_energy": "O 92%"}, {"frequency_cm-1": 349, "symmetry": "T2g", "relative_intensity": null, "raman_active": true, "kinetic_energy": "O 100%"}, {"frequency_cm-1": 378, "symmetry": "T1u", "relative_intensity": 100, "raman_active": false, "kinetic_energy": "Ge 53%, O 42%", "motion": "stretches Ge–O"}, {"frequency_cm-1": 388, "symmetry": "Eg", "relative_intensity": null, "raman_active": true, "kinetic_energy": "O 100%"}, {"frequency_cm-1": 418, "symmetry": "T1u", "relative_intensity": 4, "raman_active": false, "kinetic_energy": "O 91%"}, {"frequency_cm-1": 440, "symmetry": "Eu", "relative_intensity": null, "raman_active": false, "kinetic_energy": "O 53%, Ge 45%", "motion": "stretches Ge–O"}, {"frequency_cm-1": 468, "symmetry": "T1u", "relative_intensity": 5, "raman_active": false, "kinetic_energy": "O 91%"}, {"frequency_cm-1": 472, "symmetry": "T1g", "relative_intensity": null, "raman_active": false, "kinetic_energy": "O 100%", "motion": "stretches Ge–O"}, {"frequency_cm-1": 483, "symmetry": "T2g", "relative_intensity": null, "raman_active": true, "kinetic_energy": "O 100%"}, {"frequency_cm-1": 558, "symmetry": "A2u", "relative_intensity": null, "raman_active": false, "kinetic_energy": "O 92%"}, {"frequency_cm-1": 561, "symmetry": "A1g", "relative_intensity": null, "raman_active": true, "kinetic_energy": "O 100%"}, {"frequency_cm-1": 584, "symmetry": "T1u", "relative_intensity": 10, "raman_active": false, "kinetic_energy": "O 95%", "motion": "stretches Ge–O"}, {"frequency_cm-1": 607, "symmetry": "T2g", "relative_intensity": null, "raman_active": true, "kinetic_energy": "O 100%"}, {"frequency_cm-1": 664, "symmetry": "T2u", "relative_intensity": null, "raman_active": false, "kinetic_energy": "O 98%", "motion": "stretches Ge–O"}, {"frequency_cm-1": 725, "symmetry": "T2g", "relative_intensity": null, "raman_active": true, "kinetic_energy": "O 100%", "motion": "stretches Ge–O"}]}, "structure": {"origin_choice": 2, "cell": {"a": 10.005}, "sites": [["Gd", "16c", 0, 0, 0], ["Ge", "16d", 0.5, 0.5, 0.5], ["O", "8a", 0.125, 0.125, 0.125], ["O", "48f", 0.4252, 0.125, 0.125]], "relaxed_in": "r²SCAN", "starting_structure": "a guess, made by putting other elements into another crystal's structure, and relaxing or resizing it with learned potentials"}, "ground_state": {"method": "r²SCAN", "program": "dft", "energy_above_hull_meV_per_atom": 10, "magnetic_order": "antiferromagnetic"}, "notes_on_the_results": {"notes": ["The Born charges, as means over directions and each element's atoms, are 4.00 for Gd, 4.28 for Ge and −2.36 for O. A flat surface's strongest phonon polariton, at which the permittivity is −1, lies at 650 cm⁻¹, and most of its motion is that of lines of higher frequency than the one at 378 cm⁻¹.", "The remaining notes are on the crystal's structure and ground state.", "The crystal lies 10 meV per atom above another structure of this formula, one from OQMD in space group P4_12_12."]}, "run_times": {"this_property": ["r²SCAN finite-difference Γ-point phonons with their ground state (22 atoms, 4×4×4 k-mesh, spin-polarised): 6.5 min on 16 vCPUs (AMD EPYC).", "r²SCAN single point with Berry-phase polarisation, 4 runs (22 atoms, 4×4×4 k-mesh, spin-polarised): 23 to 40 s each on 4 vCPUs (AMD EPYC), summing to 2.2 min.", "r²SCAN single point with Berry-phase polarisation, 9 runs (22 atoms, 4×4×4 k-mesh, spin-polarised): 17 to 35 s each on 16 vCPUs, summing to 3.7 min.", "HSE06 single point (22 atoms, 2×2×2 k-mesh, spin-polarised): 21 s on 16 vCPUs (AMD EPYC).", "HSE06 DFPT permittivity and Born charges with their ground state (22 atoms, 2×2×2 k-mesh, further k-points of its own for the field's response, spin-polarised): 12 min on 16 vCPUs (AMD EPYC).", "Together these used 6.2 vCPU-hours."]}}